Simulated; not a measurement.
{"formula": "SrMg14NiO16", "space_group": "P4/mmm", "property": "refractive index and optical absorption", "method": {"name": "r²SCAN+U by independent particles, moved to HSE06's gap, without excitons, local fields, phonons or spin–orbit coupling", "program": "dft", "known_error": "We have no test on magnets, and in our tests on 54 other crystals with direct gaps over 1.2 eV, it missed the refractive index measured below the gap by 3% on average."}, "notes": ["In a magnet one shift for all transitions is crude, and those within an ion's own shell, which colour many such crystals, are missing.", "The onsets share the error of HSE06's gap. In our tests on 44 magnetic insulators of 3d metals, HSE06 missed the measured gap, mostly an edge of absorption, by 0.7 eV on average, and was usually too wide.", "The remaining notes are on the crystal's structure and ground state.", "In our tests on oxides of divalent Mn or Ni, the gap in r²SCAN with a U was mostly too narrow, by up to 1.8 eV.", "r²SCAN+U can choose the wrong magnetic order, or give one to a crystal that really has none."], "values": {"refractive_index_at_long_wavelengths": 1.72, "electronic_permittivity": 2.97, "refractive_index_at_589_nm": 1.74, "refractive_index_at_589_nm_by_polarisation": {"across c": 1.74, "along c": 1.76}, "birefringence_at_long_wavelengths": 0.018, "birefringence_at_589_nm": 0.021, "abbe_number": 58, "onset_of_direct_absorption_at_1_per_μm_eV": 5.67, "onset_above_band_gap_eV": 1.02, "onset_of_direct_absorption_at_10_per_μm_eV": 5.71, "direct_absorption_at_589_nm_per_μm": 0, "efficiency_of_an_ideal_solar_cell_0.5_μm_thick_by_direct_absorption_percent": 0.0}, "structure": {"cell": {"a": 8.547, "c": 4.337}, "sites": [["Sr", "1a", 0, 0, 0], ["Mg", "2f", 0, 0.5, 0], ["Mg", "4j", 0.2564, 0.2564, 0], ["Mg", "4m", 0.2598, 0, 0.5], ["Mg", "4o", 0.2526, 0.5, 0.5], ["Ni", "1c", 0.5, 0.5, 0], ["O", "1b", 0, 0, 0.5], ["O", "1d", 0.5, 0.5, 0.5], ["O", "2e", 0, 0.5, 0.5], ["O", "4k", 0.2507, 0.2507, 0.5], ["O", "4l", 0.2721, 0, 0], ["O", "4n", 0.2538, 0.5, 0]], "relaxed_in": "r²SCAN+U (U = 2.4 eV on Ni)", "starting_structure": "a calculated one from the Materials Project"}, "ground_state": {"method": "r²SCAN+U", "program": "dft", "energy_above_hull_meV_per_atom": 99, "magnetic_order": "antiferromagnetic"}, "notes_on_the_results": {"notes": ["Every transition is moved up by 1.33 eV, which makes the least direct gap 4.65 eV, as in HSE06. That is also its band gap. The calculated cell, of 64 atoms, is nearly 32 copies of a smaller one, whose bands it folds together, so the least direct gap here may be an indirect gap of that smaller cell.", "The transition across r²SCAN+U's least direct gap is forbidden or nearly so: its Kane energy 2|p|²/m is under 0.01 eV. The first transition at that point whose mean Kane energy is 1 eV or more lies 1.82 eV higher.", "Direct absorption that is under 1 per μm, but can still matter in a thick piece, begins at the least direct gap of 4.65 eV.", "Some polarisation reaches 1 per μm at 5.66 eV, and at 6.12 eV all of them do, a spread of 0.46 eV. By axis, it is first reached at 6.12 eV across c and 5.66 eV along c.", "Up to 12 eV, the mean ε₂, smoothed by 0.1 eV, has peaks of 0.65 at 5.8 eV and 3.9 at 10.7 eV."]}, "run_times": {"this_property": ["HSE06 single point with band energies (64 atoms, 2×2×2 k-mesh, bands at 2 k-points, spin-polarised): 83 s on 32 vCPUs (Intel Xeon).", "r²SCAN+U single point with independent-particle optics (64 atoms, 81 k-points, 438 bands, k·p interpolation between the k-points, spin-polarised): 5.5 min on 16 vCPUs (Intel Xeon).", "r²SCAN+U single point with independent-particle optics (64 atoms, 81 k-points, 1 k-point for the optics, 110 empty bands, spin-polarised): 2.2 min on 16 vCPUs (Intel Xeon).", "Together these used 2.8 vCPU-hours."]}}